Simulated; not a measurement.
{"formula": "NaAg2OsBr8", "space_group": "P2/m", "property": "Bader charges", "method": {"name": "r²SCAN+rVV10, with Bader's analysis of the density", "program": "our DFT code", "known_error": "In our tests on over 100 crystals, our DFT code's and VASP's mean charges of an element differed by 0.01 e in the median, and by about 0.3 e at most, in perchlorates, where our DFT code's match a calculation with all the electrons."}, "notes": ["Sites are numbered by element in the order of the structure's list, and are given only where an element's atoms differ by 0.05 e or more.", "A Bader charge is not an oxidation state: in a salt it's usually smaller, and in an alloy it also counts how the atoms share the space.", "Our own script averages the atoms' charges, and gives any maximum of the density on a bond between two like atoms of a non-metal or metalloid to those atoms.", "Electrons between the atoms, as in an electride, count as an atom's unless the density has a maximum there.", "The values leave out spin–orbit coupling.", "The remaining notes are on the crystal's structure and ground state.", "Without a U, r²SCAN+rVV10 can turn an insulating oxide or halide with moments into a metal.", "The magnetic orders were compared without spin–orbit coupling, which is strong on Os, and can change which is lowest.", "r²SCAN+rVV10 can give a metal moments that are too large, or that the real one lacks, and can choose the wrong order."], "structure": {"cell": {"a": 6.397, "b": 8.073, "c": 6.847, "beta": 112.41}, "sites": [["Na", "1a", 0, 0, 0], ["Ag", "2k", 0, 0.2309, 0.5], ["Os", "1b", 0, 0.5, 0], ["Br", "2m", 0.2704, 0, 0.7485], ["Br", "2n", 0.2163, 0.5, 0.7668], ["Br", "4o", 0.2585, 0.2866, 0.2271]], "relaxed_in": "r²SCAN+rVV10", "starting_structure": "a calculated one from the Alexandria database"}, "values": {"mean_charges_e": {"Na": 0.87, "Ag": 0.56, "Os": 1.16, "Br": -0.39}, "charges_of_unlike_sites_e": {"Br1": -0.49, "Br2": -0.3, "Br3": -0.4}, "mean_basin_volumes_Å3": {"Na": 9.3, "Ag": 19.5, "Os": 15.2, "Br": 32.8}}, "ground_state": {"method": "r²SCAN+rVV10", "program": "our DFT code", "energy_above_hull_meV_per_atom": 19, "magnetic_order": "antiferromagnetic"}, "notes_on_the_results": {"notes": ["The remaining notes are on the crystal's structure and ground state.", "Spin–orbit coupling takes the ground state's density of states at the Fermi level from 0.29 to 0.36 per eV per atom."]}, "run_times": {"this_property": ["Our DFT code, r²SCAN+rVV10 single point with Bader charges (24 atoms, 144 k-points, spin-polarised): 69 s on 16 vCPUs (Intel Xeon)."]}}